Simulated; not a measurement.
{"formula": "Mo2BC", "space_group": "Cmcm", "property": "the elastic constants, and the bulk, shear and Young's moduli", "method": {"name": "small strains, starting from the crystal as relaxed in MS2", "program": "VASP 6.6.1", "run_in": "MS2", "as_run": ["VASP strained the relaxed crystal, in MS2."], "in_general": "The cell is strained slightly along each independent direction, its atoms are relaxed, and the elastic constants are read from the stresses, in the ground state's own method and magnetic order. The moduli are Hill's means for a dense polycrystal at 0 K. They say how a perfect crystal gives at first, and nothing of when it yields or breaks. Our DFT code, VASP or ABINIT gives the forces and stresses, and our own scripts fit the constants to them. Outside our DFT code they also relax the atoms, and they correct VASP's stress for its cutoff."}, "notes": ["VASP strained the relaxed crystal, in MS2."], "structure": {"cell": {"a": 3.088, "b": 17.406, "c": 3.051}, "sites": [["Mo", "4c", 0, 0.0724, 0.25], ["Mo", "4c", 0, 0.3157, 0.25], ["B", "4c", 0, 0.4724, 0.25], ["C", "4c", 0, 0.1919, 0.25]], "relaxed_in": "MS2", "starting_structure": "a calculated one from the Materials Project"}, "values": {"bulk_modulus_in_GPa": 338, "shear_modulus_in_GPa": 195, "Young's_modulus_in_GPa": 490}, "notes_on_the_results": {"notes": ["Elastic constants in GPa (atoms relaxed under strains of about 2%, x along a and y in the plane of a and b): C₁₁ = 557, C₁₂ = 218, C₁₃ = 230, C₂₂ = 564, C₂₃ = 214, C₃₃ = 593, C₄₄ = 179, C₅₅ = 275, C₆₆ = 185.", "A polycrystal, by Hill's mean: bulk modulus 338 GPa, shear modulus 195 GPa, Young's modulus 490 GPa, Poisson's ratio 0.26."]}, "run_times": {"this_calculation": ["The learned potential PET-OMat, finite-difference Hessian to precondition DFT's relaxation, 6 runs (8 atoms): 9 to 10 s each on 4 vCPUs (AMD EPYC), summing to 59 s.", "VASP, MS2 relaxation in a fixed cell for the elastic constants, 6 runs (8 atoms, 22×22×22 k-mesh): from 1.8 h (4 steps) to 2.5 h (5 steps) on 32 vCPUs, summing to 13 h.", "Together these used 430 vCPU-hours."]}}